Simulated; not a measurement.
{"formula": "Ti3Rh4Zn", "space_group": "P4/mmm", "property": "Bader charges", "method": {"name": "r²SCAN, with Bader's analysis of the density", "program": "our DFT code", "known_error": "In our tests on over 100 crystals, our DFT code's and VASP's mean charges of an element differed by 0.01 e in the median, and by about 0.3 e at most, in perchlorates, where our DFT code's match a calculation with all the electrons."}, "notes": ["A Bader charge is not an oxidation state: in a salt it's usually smaller, and in an alloy it also counts how the atoms share the space.", "Our own script averages the atoms' charges, and gives any maximum of the density on a bond between two like atoms of a non-metal or metalloid to those atoms.", "Electrons between the atoms, as in an electride, count as an atom's unless the density has a maximum there."], "values": {"mean_charges_e": {"Ti": 1.5, "Rh": -1.19, "Zn": 0.27}, "mean_basin_volumes_Å3": {"Ti": 9.2, "Rh": 18.8, "Zn": 11.7}}, "structure": {"cell": {"a": 4.374, "c": 5.992}, "sites": [["Ti", "1a", 0, 0, 0], ["Ti", "1b", 0, 0, 0.5], ["Ti", "1c", 0.5, 0.5, 0], ["Rh", "4i", 0, 0.5, 0.2469], ["Zn", "1d", 0.5, 0.5, 0.5]], "relaxed_in": "r²SCAN", "starting_structure": "a calculated one from the Alexandria database"}, "ground_state": {"method": "r²SCAN", "program": "our DFT code", "energy_above_hull_meV_per_atom": 33, "magnetic_order": "none"}, "run_times": {"this_property": ["Our DFT code, r²SCAN single point with Bader charges (8 atoms, 768 k-points): 26 s on 4 vCPUs (AMD EPYC)."]}}